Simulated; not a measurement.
{"formula": "Sr4As2O", "space_group": "I4/mmm", "property": "refractive index and optical absorption", "method": {"name": "r²SCAN+rVV10 by independent particles, moved to HSE06's gap, without excitons, local fields, phonons or spin–orbit coupling", "program": "dft", "known_error": "In our tests on 54 crystals with direct gaps over 1.2 eV, it missed the refractive index measured below the gap by 3% on average, while Abbe numbers were about a quarter too high, and absorption near the edge was often only half the measured."}, "notes": ["The onsets share the error of HSE06's gap. In our tests on 150 semiconductors to which it gave 1 to 4 eV, HSE06 missed the measured gap by 0.3 eV on average, and was up to about 1 eV too narrow in ionic ones.", "Coordinates of k are in the reciprocal axes of the conventional cell.", "The remaining notes are on the crystal's structure and ground state.", "The gap in r²SCAN+rVV10 is typically 20 to 30% too narrow, by our tests."], "caution": "Some of these results are doubtful; see the notes after them.", "structure": {"cell": {"a": 4.827, "c": 16.286}, "sites": [["Sr", "4c", 0, 0.5, 0], ["Sr", "4e", 0, 0, 0.1731], ["As", "4e", 0, 0, 0.3639], ["O", "2a", 0, 0, 0]], "relaxed_in": "r²SCAN+rVV10", "starting_structure": "a calculated one from the Materials Project"}, "values": {"refractive_index_at_long_wavelengths": 2.58, "electronic_permittivity": 6.66, "refractive_index_at_589_nm": 3.01, "refractive_index_at_589_nm_by_polarisation": {"across c": 3.1, "along c": 2.83}, "birefringence_at_long_wavelengths": 0.088, "birefringence_at_589_nm": 0.263, "abbe_number": null, "onset_of_direct_absorption_at_1_per_μm_eV": 1.92, "onset_above_band_gap_eV": 0.09, "onset_of_direct_absorption_at_10_per_μm_eV": 2.63, "direct_absorption_at_589_nm_per_μm": 3.8, "efficiency_of_an_ideal_solar_cell_0.5_μm_thick_by_direct_absorption_percent": 22.9}, "ground_state": {"method": "r²SCAN+rVV10", "program": "dft", "energy_above_hull_meV_per_atom": 0, "magnetic_order": "none"}, "notes_on_the_results": {"notes": ["Every transition is moved up by 0.32 eV, which makes the least direct gap 1.90 eV, as in HSE06. The band gap in HSE06 is 1.83 eV, and without phonons nothing is absorbed between the two.", "The transition across r²SCAN+rVV10's least direct gap, at the zone-boundary point k = (0, 0, 1), is allowed: its Kane energy 2|p|²/m is 3.7 eV, as a mean over polarisations (5.6 across c and 0.00 along c). That is summed over the 2 transitions within about 0.03 eV of the lowest.", "Some polarisation reaches 1 per μm at 1.91 eV, and at 2.40 eV all of them do, a spread of 0.50 eV. By axis, it is first reached at 1.91 eV across c and 2.40 eV along c.", "Up to 9 eV, the mean ε₂, smoothed, has peaks of 11 at 3.7 eV and 8.1 at 5.1 eV.", "Light of 589 nm lies above the direct gap, so the index there is the real part of a complex one, which we haven't tested and which can change fast with the wavelength. The mean index rises by 0.2597 from 656 to 486 nm, for an Abbe number of 7.7, which doesn't count, since the crystal absorbs at or near those wavelengths.", "Sunlight (AM1.5G) offers 18.9 mA/cm² above the band gap of 1.83 eV, of which a film 500 nm thick on a mirror, with no reflection at its front, absorbs 16.3. With only the radiative loss of a perfect absorber with that gap, a film's efficiency would be 22.9%.", "Spin–orbit coupling, which is left out, narrows the band gap by 0.08 eV, and may move the onsets by as much."]}, "run_times": {"this_property": ["HSE06 single point with band energies (7 atoms, 75 k-points, bands at 1 k-point): 17 s on 16 vCPUs (AMD EPYC).", "r²SCAN+rVV10 single point with independent-particle optics, 2 runs (7 atoms, 100 k-points): 8 s (1 k-point for the optics, 34 empty bands) and 2.7 min (55 empty bands) on 4 vCPUs.", "Together these used 16 vCPU-minutes."]}}